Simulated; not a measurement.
{"formula": "ZnMnO(AsO4)", "space_group": "Pnma", "property": "magnetic ground state among collinear orders", "method": {"name": "r²SCAN+U (U = 1.7 eV on Mn)", "program": "dft", "known_error": "On oxides and halides with a U in our tests, it told rightly whether a magnet has a net moment or is an antiferromagnet in 158 of 184, missed measured ordered moments by 0.3 μB on average, and gave an order to 10 of 11 that really have none. Its competing phases and elements may have used any of our builds. Put on one zero, their energies agreed within 0.13 meV per atom in nine of ten, but about one magnetic run in fifty ended in another state."}, "notes": ["The moments are spins alone, and a site's is that within a sphere whose radius is about 0.4 of its atom's shortest bond.", "A label such as O2 counts that element's sites, in the structure's order.", "In our tests on oxides, the gap in r²SCAN with a U missed measured ones by 0.5 eV on average, and was about as often too wide as too narrow."], "caution": "Some of these results are doubtful; see the notes after them.", "values": {"magnetic_order": "ferromagnetic", "kind_of_order_is_decided_in_this_method": true, "net_moment_μB_per_formula_unit": 4.0, "magnetisation_T": 0.46, "site_moments_μB": {"Mn": 3.37, "O2": 0.05, "O3": -0.06}, "list_of_orders": [{"order": "parallel spins", "energy_meV_per_magnetic_atom": 0}, {"order": "spins opposed in none of the Mn–Mn pairs at 3.06 Å and 1/4 at 5.76 Å", "energy_meV_per_magnetic_atom": 0.7}, {"order": "spins opposed in none of the Mn–Mn pairs at 3.06 Å and half at 5.76 Å", "energy_meV_per_magnetic_atom": 1.5}, {"order": "spins opposed in none of the Mn–Mn pairs at 3.06 Å and all at 5.76 Å", "energy_meV_per_magnetic_atom": 3.2}, {"order": "spins opposed in all of the Mn–Mn pairs at 3.06 Å and all at 5.76 Å", "energy_meV_per_magnetic_atom": 43}]}, "structure": {"cell": {"a": 8.028, "b": 6.121, "c": 8.261}, "sites": [["Zn", "4c", 0.0161, 0.25, 0.3066], ["Mn", "4a", 0, 0, 0], ["As", "4c", 0.3552, 0.25, 0.8327], ["O", "4c", 0.0103, 0.25, 0.5323], ["O", "4c", 0.1651, 0.25, 0.9178], ["O", "4c", 0.4012, 0.25, 0.4052], ["O", "8d", 0.128, 0.5227, 0.2153]], "relaxed_in": "r²SCAN+U (U = 1.7 eV on Mn)", "starting_structure": "a calculated one from the Materials Project"}, "ground_state": {"method": "r²SCAN+U", "program": "dft", "energy_above_hull_meV_per_atom": 26}, "notes_on_the_results": {"notes": ["By their coarse meshes of k-points, the list's energies can be several meV off.", "The crystal's relaxation began in space group P2_12_12_1 with 32 atoms in the primitive cell, and ended within 0.03 Å of the higher symmetry of space group Pnma.", "This is the lowest state found from 13 collinear starts. The list's distances and energies, per Mn, are from rougher runs with fewer k-points, on the structure relaxed from parallel spins. With the two compared states relaxed and with the full k-points, the best other state of short period (spins opposed in none of the pairs at 3.06 Å and half at 5.76 Å) lies 1.5 meV per Mn higher. An order that turns over less often, as with two layers up and two down, or unevenly, as with one spin in four, lies closer to parallel spins, at +0.7 meV per Mn with the full k-points, but isn't counted as the best other state. The gap depends on the magnetic order: on the k-points of the final runs in r²SCAN+U, an order with opposed spins at +1.5 meV per Mn has a gap about 0.4 eV wider than the given order's. The list leaves out further states, from +21 up.", "The electrons with a U may settle in several states, and this is the lowest that a search found in this cell."]}}